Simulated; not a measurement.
{"formula": "MgHfO3", "space_group": "R3c", "property": "barrier to an ion's migration", "of": {"ion": "Mg", "charge": 2, "mechanism": "vacancy", "path": "the easiest"}, "method": {"name": "r²SCAN in a supercell, on paths from nudged elastic bands in the learned potential PET-MAD", "program": "The DFT code, with UPET 0.3.1 and ASE 3.30 for the paths", "known_error": "For doubly charged ions in crystals without moments we have compared only four barriers with measurements, which plain r²SCAN missed by 0.1 to 0.3 eV, three of them too low; the highest of those barriers is about 2.7 eV."}, "notes": ["The barrier is the least energy, above the lowest form of one isolated vacancy, at which the hops that were found join into an endless path. The energy to make the vacancy, its binding to other defects, and zero-point motion are left out.", "The supercell has 80 atoms and repeats every 10.5 Å, with the crystal's lattice held. The vacancy is made by removing Mg²⁺, against a uniform background charge, so no polaron goes with it.", "The potential's own figures, the neighbours at the saddle and the size corrections come from structures that the learned potential PET-MAD relaxed and DFT didn't. The potential was trained on r²SCAN, and has no notion of charge.", "Each energy has its own size correction, for the strain between the defect and its periodic copies, which the potential finds in a cell of 320 atoms. By a sum over point charges, the charge's interaction with its copies makes the barrier too high by about 0.8 eV divided by the static permittivity, which wasn't calculated.", "The search follows a limited number of forms and hops, and can miss a lower path.", "Fixed settings of the search for hops, unless a run says otherwise: BFGS relaxes the defect's forms to 0.015 eV/Å or for 150 steps, whichever comes first. Each hop is first relaxed halfway along, in up to 5 of the roomiest ways past the atoms in between. Only hops that may bear on a barrier, and a few more, get a band, by one of those ways. Another way gets one only if its middle lies below that band's top, so a lower way can be missed. A band starts with 5 to 9 images between its ends, and has springs of 1 eV/Å² and the improved tangent. FIRE moves it to 0.3 eV/Å or for 25 steps, and then, with its top image climbing and looser limits for the others, to 0.04 eV/Å or for 80 steps. A band that passes a resting place is split there. A top image that hasn't settled is then moved on its own, by BFGS. A hop is given up if its ends relax to other places, if over 0.12 eV/Å is left on its top image, or if an atom jumps over 2.2 Å between images. In a larger cell BFGS relaxes each form and saddle to 0.01 eV/Å or for 110 steps, with a saddle kept from moving along its unstable mode, or along its band if none is found. It counts as lost there if its fastest atom's distance to one of its 4 nearest neighbours changes by over 0.3 Å. Any band still running 120 minutes into the search is stopped, and so is any relaxation at 180 minutes.", "Fixed settings of the denser bands in PET-MAD: up to 12 hops that still have no saddle, and may decide the easiest path or the barrier that was asked for, get such bands from two starts, and keep the lower. Those have 7 to 35 images between their ends, whatever number the run has set, and springs of 5 eV/Å². FIRE moves them whole for up to 250 steps, and only then do their top images climb, by BFGS. They are given up 220 minutes into the search, and in this potential the search's other two limits on time are 180 minutes longer than usual.", "Fixed settings of DFT's correction of a hop: it takes up to 10 quasi-Newton steps, which start from the potential's force constants and move no atom over 0.2 Å. They end once the next is predicted to change the energy by under 0.02 eV, or 0.06 after the last that is allowed, and that change is added. A saddle whose first forces reach 0.15 eV/Å (rms) is also tested by a step off it, if any step is left.", "The values leave out spin–orbit coupling.", "The remaining notes are on the crystal's structure and ground state.", "The gap in r²SCAN is typically 20 to 30% too narrow, by our tests."], "caution": "Some of these results are doubtful; see the notes after them.", "structure": {"cell": {"a": 5.262, "c": 14.206}, "sites": [["Mg", "6a", 0, 0, 0], ["Hf", "6a", 0, 0, 0.2106], ["O", "18b", 0.0345, 0.3618, 0.2739]], "relaxed_in": "r²SCAN", "starting_structure": "a calculated one, made by putting other elements into a structure from the Materials Project or the Crystallography Open Database and relaxing it with the learned potential PET-OMat"}, "values": {"barrier_eV": 2.92, "path_crosses_the_crystal": "in all three directions", "hops_calculated_in_DFT": [{"between": "two Mg sites", "length_Å": 3.85, "direction": "along ⟨2 −2 1⟩", "saddle_above_the_lowest_form_eV": 2.92}], "neighbours_of_the_moving_ion": {"at_the_limiting_saddle": "3 O at 1.83 to 2.12 Å, 2 more O at 2.46 to 2.51 Å and 4 Hf at 2.70 to 2.91 Å", "nearest_other_atom_there": "O at 2.86 Å", "nearest_O_there_had_they_not_moved": "1.37 to 2.32 Å", "nearest_O_when_it_is_on_its_lattice_site": "6 at 2.05 to 2.20 Å"}, "size_correction_in_the_barrier_eV": -0.07, "by_the_learned_potential_alone": {"barrier_eV": 2.9, "energies_along_the_limiting_hop_without_size_correction_eV": [0.0, 0.71, 2.14, 2.97, 2.57, 1.76, 1.03, 0.64, 0.0], "limiting_hop_bows_by_Å": 1.0}}, "ground_state": {"method": "r²SCAN", "program": "dft", "energy_above_hull_meV_per_atom": 32, "magnetic_order": "none"}, "notes_on_the_results": {"notes": ["For the vacancy and the saddle, DFT's energy is that of a structure which the potential relaxed and DFT didn't, since DFT's forces on it were already small.", "On the potential's vacancy and saddle, r²SCAN found forces of 0.05 eV/Å (rms), for which the change from relaxing, under 0.02 eV, was only estimated.", "Of 2 candidate hops, the potential has a finished band for each. With no correction for the cell's size, it has the limiting hop's top at 2.97 eV. The lowest hop that this calculation left to the potential is one of 5.26 Å along a, with its top at 4.14 eV.", "In the supercell the potential has 2.97 eV for the saddle that limits its own easiest path, and on the same structures, with no atom moved, a second potential, PET-OMat, has 2.76 eV."]}, "run_times": {"this_property": ["The learned potential PET-MAD, relaxations and nudged elastic bands for a vacancy's hops, then single points of the smaller cell in PET-OMat (79 atoms, at least 2 paths, minima and saddles relaxed again with 319 atoms): 16 min on 16 vCPUs (AMD EPYC).", "The learned potential PET-MAD, finite-difference Hessian to precondition DFT's steps, 2 runs (79 atoms): 1.7 min each on 4 vCPUs (AMD EPYC).", "r²SCAN single point, 2 runs (79 atoms, 1 k-point, charged cell): 28 to 29 s each on 4 vCPUs (AMD EPYC).", "Together these used 4.6 vCPU-hours."]}}